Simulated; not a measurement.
{"formula": "V2CSe2", "space_group": "P-3m1", "property": "one free layer's structure and bands, and the energy to peel it off the crystal", "method": {"name": "r²SCAN+rVV10", "program": "dft", "known_error": "Layers with moments or a Hubbard U are all but untested against measurement, and in our tests of r²SCAN+rVV10 on others its exfoliation energies lay within the wide scatter of measurements for three crystals and 35% under the one measurement for a fourth, and of gapless layers only graphene has been compared, whose work function it put 0.3 eV too low."}, "notes": ["The layer's values leave out spin–orbit coupling.", "The free layer keeps the order of spins that it has within the crystal, and no other was tried.", "r²SCAN can give a metal moments that the real one lacks, so the layer's may be false, and so may the bands that it has with them.", "The shortest contact between the crystal's layers is Se–Se.", "The layer was relaxed with about 14 Å of vacuum between its images, keeping its symmetry, and wasn't tested for distortions or unstable vibrations. Its cell is converged to about 0.3% by its stress, with any steps made between relaxations in fixed cells.", "The space group and the ground state are the bulk crystal's, as are the sizes of the errors in the later notes, though their warnings about the method hold for the layer too."], "caution": "Some of these results are doubtful; see the notes after them.", "values": {"exfoliation_energy_meV_per_Å2": 25.8, "exfoliation_energy_meV_per_atom": 43, "layer_band_gap_eV": 0.0, "layer_states_at_fermi_level_per_eV_per_atom": 0.2, "layer_band_overlap_eV": 0.34, "layer_work_function_eV": 5.14, "layer_magnetic_order": "antiferromagnetic", "layer_thickness_between_outermost_nuclei_Å": 5.53, "layer_strain_when_freed_percent": 0.0, "layer_spacing_in_the_crystal_Å": 8.85, "shortest_contact_between_layers_Å": 3.77}, "structure": {"free_layer": {"layer_group_in_its_standard_setting": "p-3m1", "cell": {"a": 3.115, "b": 5.408, "gamma": 90.0}, "columns": ["element", "x", "y", "height_Å", "moment_within_its_sphere_μB"], "atoms": [["V", 0.0, 0.6672, -1.053, -0.19], ["V", 0.5, 0.1672, -1.053, 0.19], ["V", 0.0, 0.3328, 1.053, 0.19], ["V", 0.5, 0.8328, 1.053, -0.19], ["C", 0.0, 0.0, 0.0, 0.0], ["C", 0.5, 0.5, 0.0, 0.0], ["Se", 0.0, 0.3333, -2.767, 0.0], ["Se", 0.5, 0.8334, -2.767, 0.0], ["Se", 0.0, 0.6666, 2.767, 0.0], ["Se", 0.5, 0.1666, 2.767, 0.0]], "relaxed_in": "r²SCAN+rVV10"}, "bulk_crystal": {"cell": {"a": 3.118, "c": 8.848}, "sites": [["V", "2d", "1/3", "2/3", 0.119], ["C", "1a", 0, 0, 0], ["Se", "2d", "1/3", "2/3", 0.6872]], "relaxed_in": "r²SCAN+rVV10", "starting_structure": "a guess, made by putting other elements into a known structure and scaling its cell"}}, "ground_state": {"method": "r²SCAN+rVV10", "program": "dft", "energy_above_hull_meV_per_atom": 104, "magnetic_order": "antiferromagnetic", "kind_of_order_is_decided_in_this_method": false}, "notes_on_the_results": {"notes": ["The layer's bands overlap only slightly, and the method makes gaps too narrow, so the real layer may have one.", "The cell given is the layer's magnetic one, with 2 times the area of its chemical cell.", "The remaining notes are on the crystal's structure and ground state.", "The magnetic order is undecided, since the lowest states are too close to rank with confidence. DFT often gives a metal weak moments that the real one lacks, so this one's may not be real."]}, "run_times": {"this_property": ["r²SCAN+rVV10 single point, 8 runs (10 atoms, spin-polarised): from 12 s (180 k-points, cell with vacuum) to 57 s (1,440 k-points) on 16 vCPUs (AMD EPYC), summing to 4.8 min.", "r²SCAN+rVV10 relaxation in a fixed cell, 4 runs (10 atoms, 180 k-points, spin-polarised, cell with vacuum): from 16 s to 21 s (both of those: 3 steps) on 16 vCPUs (AMD EPYC), summing to 71 s.", "r²SCAN+rVV10 single point with band energies, 3 runs (10 atoms, 180 k-points, spin-polarised, cell with vacuum): from 14 s (bands at 15 k-points) to 26 s (bands at 194 k-points) on 16 vCPUs (AMD EPYC), summing to 55 s.", "Together these used 1.8 vCPU-hours."]}}